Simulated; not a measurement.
{"material": "Tm on 4H-SiC(0001)", "family": "contacts to silicon carbide", "design": {"semiconductor": "4H-SiC", "face": "(0001)", "contact": "Tm"}, "name": "Tm on 4H-SiC(0001)", "semiconductor": "4H-SiC", "semiconductor_face": "(0001)", "contact": "Tm", "contact_structure": "hcp", "contact_space_group": "P6_3/mmc", "spin": "none, so any magnetic order is left out", "terminating_element": null, "segregated_element": null, "method": "Periodic cells of alternating semiconductor and contact, each with two interfaces and its own orientation of the contact, which takes the strain. The learned potential PET-MAD chose each cell's endings and arrangement. Our DFT code then relaxed all but the semiconductor's middle in r²SCAN (PAW, 480 eV). A barrier joins r²SCAN's Fermi level to the bulk's HSE06 band edges through the electrostatic potential in that middle, with spin–orbit coupling in the valence edge. It is the named face's, and the interface energy is the mean of that face's and the opposite one's. The interface energy is against the bulk semiconductor and the strained contact, whose strain energy is the learned potential's, at the chemical potentials given, which are in the middle of any range that is left free, and against the pure element for any added atoms. That with no reservoir has each cell at the potentials that favour it least, of those that the two crystals allow. A relaxation has settled once its forces are under 0.12 eV/Å and the next step promises under 0.03 eV, or once they are under 0.35 eV/Å and two steps have gained under 0.03 eV.", "check_against_measurements": {"summary": "This method failed its comparison with measurements on such contacts. Against 8 published barriers of cleanly laid or reacted contacts on bare 6H-SiC, it was 0.39 eV off (root mean square), and 0.18 eV too high on average. Seven more, on oxygen-covered 3C-SiC, were 0.71 eV too low. Over all 15, the difference between two contacts was 0.51 eV off, which is worse than the 0.41 eV of predicting none, and had the right sign in only 12 of 23 pairs that differ by 0.2 eV or more. Most compounds, and interface energies, are unchecked. The calculated gaps are 0.11 to 0.14 eV under the measured ones in Hara's thesis (Kyoto University). So these values are this method's, and aren't known to be a real contact's.", "properties": {}}, "known_limit": "Where our DFT code holds a lanthanide's 4f shell in the core, it uses pslibrary's PAW files with an added f projector. That projector was set by agreement with VASP, so a repeat in VASP isn't wholly independent.", "notes": ["on this polar face the barrier is rough, as the potential's slope in the semiconductor's middle is followed in a straight line to the face", "the 4f electrons of Tm are held in the core, as for a trivalent atom", "every interface is clean and at 0 K; the search lets the outer 3 to 4 Å of each crystal mix, which for a reactive metal can take up most or all of the contact, as that may be only 11 Å thick", "the search is short and can miss the lowest arrangement, and the barriers have no image lowering or band bending", "the k-mesh is shifted to leave out the zone's centre, so states at a band's very edge aren't sampled; a negative barrier means that the Fermi level lies in the band, and its size is rough", "VASP supplied the band edges' small steps from the k-mesh to the true extrema, and the spin–orbit shift", "the learned potential was given Y in place of Tm", "the search could add or remove outer atoms, so the element that meets the contact needn't be the one that usually ends this face"], "caution": "Some of these results are doubtful; see the notes after them.", "electron_barrier_eV": 1.34, "hole_barrier_eV": 1.79, "hse06_band_gap_eV": 3.14, "interface_energy_J_per_m2": 0.33, "interface_energy_with_no_reservoir_J_per_m2": 0.5, "values_are": "means over the cells", "cells_without_a_result": 0, "barrier_standard_error_eV": 0.27, "barrier_standard_error_is": "from the 0.27 eV by which such a contact's cells usually scatter", "chemical_potentials_against_the_elements_eV": {"Si": -0.36, "C": -0.36, "Tm": 0.0}, "cells": [{"contact_face": "(0001)", "contact_strains_percent": [-0.2, -0.2], "area_angstrom2": 32.8, "formula": "C36Si38Tm15", "electron_barrier_eV": 1.34, "hole_barrier_eV": 1.79, "interface_energy_J_per_m2": 0.33, "rough_electron_barrier_at_the_opposite_face_eV": 1.51, "k_mesh": [6, 6, 1], "largest_force_eV_per_angstrom": 0.066, "relaxation_settled": true, "thickest_mixed_layer_angstrom": 4.5, "contact_atoms": 15, "contact_atoms_over_3.6_angstrom_from_the_semiconductors": 3, "structure_from_the_learned_potential": {"lattice_angstrom": [[6.152, 0.0, 0.0], [-3.076, 5.327, 0.0], [1.024, 2.008, 37.805]], "species": ["Tm", "Tm", "Tm", "Tm", "Tm", "Tm", "C", "C", "C", "C", "Si", "Si", "Si", "Si", "C", "C", "C", "C", "Si", "Si", "Si", "Si", "C", "C", "C", "C", "Si", "Si", "Si", "Si", "C", "C", "C", "C", "Si", "Si", "Si", "Si", "C", "C", "C", "C", "Si", "Si", "Si", "Si", "C", "C", "C", "C", "Si", "Si", "Si", "Si", "C", "C", "C", "C", "Si", "Si", "Si", "Si", "C", "C", "C", "C", "Si", "Si", "Si", "Si", "C", "C", "C", "C", "Si", "Si", "Si", "Si", "Tm", "Tm", "Tm", "Si", "Tm", "Tm", "Tm", "Si", "Tm", "Tm", "Tm"], "cartesian_positions_angstrom": [[5.193, -0.005, -15.4], [2.008, 1.877, -15.397], [-1.107, 3.495, -15.417], [3.05, 0.018, -12.668], [-0.021, 1.793, -12.482], [3.063, 3.559, -12.206], [1.525, 2.658, -10.451], [0.001, 0.009, -10.452], [-1.534, 2.655, -10.45], [-0.002, 5.326, -10.344], [-1.52, 4.446, -9.786], [1.517, 4.451, -9.787], [3.072, 1.754, -9.784], [-0.002, 1.773, -9.733], [-1.546, 4.433, -7.879], [3.074, 1.782, -7.878], [1.544, 4.434, -7.879], [-0.002, 1.774, -7.856], [-0.001, 3.557, -7.246], [4.607, 0.882, -7.246], [1.543, 0.882, -7.246], [3.075, 3.55, -7.245], [0.0, 3.552, -5.351], [1.539, 0.886, -5.35], [3.076, 3.551, -5.349], [4.613, 0.887, -5.351], [1.538, 4.439, -4.727], [3.076, 1.776, -4.727], [-1.538, 4.438, -4.727], [0.0, 1.775, -4.728], [1.538, 4.44, -2.836], [3.076, 1.776, -2.836], [-1.538, 4.44, -2.836], [0.0, 1.776, -2.836], [0.0, 0.0, -2.205], [-1.538, 2.664, -2.205], [3.076, 0.0, -2.205], [1.538, 2.664, -2.205], [0.0, 0.0, -0.312], [-1.538, 2.664, -0.312], [3.076, 0.0, -0.312], [1.538, 2.664, -0.312], [1.538, 4.44, 0.312], [3.076, 1.776, 0.312], [-1.538, 4.44, 0.312], [0.0, 1.776, 0.312], [1.538, 4.44, 2.199], [3.076, 1.776, 2.199], [-1.538, 4.44, 2.199], [0.0, 1.776, 2.199], [0.0, 3.552, 2.83], [1.538, 0.888, 2.83], [3.076, 3.552, 2.83], [4.614, 0.888, 2.83], [0.005, 3.55, 4.732], [1.536, 0.888, 4.724], [3.076, 3.555, 4.724], [4.611, 0.891, 4.734], [1.543, 4.441, 5.354], [3.067, 1.782, 5.345], [-1.536, 4.439, 5.345], [0.003, 1.773, 5.354], [3.054, 1.79, 7.232], [-1.524, 4.433, 7.236], [0.004, 1.766, 7.253], [1.55, 4.444, 7.253], [3.085, 0.02, 7.846], [4.603, 2.648, 7.846], [-3.051, 5.315, 7.88], [1.521, 2.676, 7.902], [3.103, 0.054, 9.723], [4.58, 2.612, 9.723], [-3.007, 5.288, 9.807], [1.481, 2.697, 9.844], [-1.41, 4.364, 10.326], [1.543, 4.52, 10.416], [-0.068, 1.732, 10.416], [3.027, 1.802, 10.486], [-2.597, 5.046, 12.723], [0.816, 3.081, 12.776], [3.795, 1.36, 13.516], [-0.91, 4.002, 14.928], [0.3, 1.365, 15.856], [2.408, 3.694, 15.933], [3.367, 0.683, 16.9], [-1.132, 3.524, 17.332], [1.008, 3.727, 19.376], [0.94, 0.211, 19.318], [4.119, 2.102, 19.729]]}, "structure_relaxed_in_r2scan": {"lattice_angstrom": [[6.152, 0.0, 0.0], [-3.076, 5.327, 0.0], [0.929, 1.908, 37.217]], "species": ["Tm", "Tm", "Tm", "Tm", "Tm", "Tm", "C", "C", "C", "C", "Si", "Si", "Si", "Si", "C", "C", "C", "C", "Si", "Si", "Si", "Si", "C", "C", "C", "C", "Si", "Si", "Si", "Si", "C", "C", "C", "C", "Si", "Si", "Si", "Si", "C", "C", "C", "C", "Si", "Si", "Si", "Si", "C", "C", "C", "C", "Si", "Si", "Si", "Si", "C", "C", "C", "C", "Si", "Si", "Si", "Si", "C", "C", "C", "C", "Si", "Si", "Si", "Si", "C", "C", "C", "C", "Si", "Si", "Si", "Si", "Tm", "Tm", "Tm", "Si", "Tm", "Tm", "Tm", "Si", "Tm", "Tm", "Tm"], "cartesian_positions_angstrom": [[5.222, -0.022, -15.251], [2.025, 1.883, -15.249], [-1.112, 3.46, -15.321], [3.044, -0.015, -12.664], [-0.02, 1.77, -12.43], [3.059, 3.545, -12.1], [1.516, 2.657, -10.461], [-0.002, 0.014, -10.461], [-1.53, 2.655, -10.463], [-0.005, 5.327, -10.361], [-1.516, 4.453, -9.787], [1.506, 4.455, -9.788], [3.07, 1.744, -9.788], [-0.004, 1.775, -9.73], [-1.547, 4.434, -7.882], [3.072, 1.784, -7.883], [1.542, 4.436, -7.882], [-0.004, 1.775, -7.863], [-0.002, 3.558, -7.25], [4.605, 0.884, -7.249], [1.54, 0.884, -7.25], [3.073, 3.551, -7.248], [-0.001, 3.552, -5.353], [1.537, 0.887, -5.353], [3.074, 3.551, -5.349], [4.611, 0.887, -5.352], [1.537, 4.439, -4.727], [3.074, 1.776, -4.727], [-1.54, 4.439, -4.727], [-0.001, 1.776, -4.729], [1.538, 4.44, -2.836], [3.076, 1.776, -2.836], [-1.538, 4.44, -2.836], [0.0, 1.776, -2.836], [0.0, 0.0, -2.205], [-1.538, 2.664, -2.205], [3.076, 0.0, -2.205], [1.538, 2.664, -2.205], [0.0, 0.0, -0.312], [-1.538, 2.664, -0.312], [3.076, 0.0, -0.312], [1.538, 2.664, -0.312], [1.538, 4.44, 0.312], [3.076, 1.776, 0.312], [-1.538, 4.44, 0.312], [0.0, 1.776, 0.312], [1.538, 4.44, 2.199], [3.076, 1.776, 2.199], [-1.538, 4.44, 2.199], [0.0, 1.776, 2.199], [0.0, 3.552, 2.83], [1.538, 0.888, 2.83], [3.076, 3.552, 2.83], [4.614, 0.888, 2.83], [0.011, 3.555, 4.733], [1.544, 0.891, 4.726], [3.084, 3.56, 4.725], [4.618, 0.896, 4.734], [1.551, 4.446, 5.358], [3.075, 1.788, 5.353], [-1.527, 4.444, 5.353], [0.01, 1.778, 5.36], [3.069, 1.8, 7.244], [-1.511, 4.442, 7.244], [0.015, 1.776, 7.259], [1.562, 4.455, 7.255], [3.1, 0.029, 7.864], [4.618, 2.659, 7.871], [-3.036, 5.323, 7.889], [1.533, 2.688, 7.905], [3.128, 0.065, 9.74], [4.611, 2.633, 9.754], [-2.978, 5.298, 9.814], [1.505, 2.714, 9.836], [-1.377, 4.385, 10.385], [1.574, 4.535, 10.416], [-0.029, 1.739, 10.414], [3.042, 1.822, 10.516], [-2.651, 5.097, 12.692], [0.831, 3.094, 12.718], [3.696, 1.404, 13.477], [-0.99, 3.936, 14.744], [0.174, 1.409, 15.758], [2.413, 3.647, 15.781], [3.236, 0.551, 16.698], [-1.249, 3.436, 17.158], [0.967, 3.608, 19.078], [0.84, 0.132, 19.04], [4.039, 1.966, 19.462]]}}], "notes_on_the_results": {"notes": ["in its cell the two crystals have mixed, so the interface isn't abrupt: the barrier there is that of the mixed layer found, and not of the contact's own crystal and face, and the interface energy includes the heat of that reaction, as far as this thin cell and short search let it go", "the search could add or remove atoms at the chemical potentials given, as if from a reservoir, and the interface energy includes what that gained; had the two crystals been their only source, with pure elements left over, the same cells would give 0.50 J/m², or less if those elements reacted in turn", "the learned potential has this contact's own cell up to 4% from r²SCAN's, so its choice of cells, and the strain energy that the interface energy rests on, are less sure"]}, "run_times": ["structure search with the learned potential PET-MAD (89 atoms): 488 s on 16 vCPUs (AMD EPYC).", "r²SCAN relaxation in our DFT code (89 atoms): 118 s on 16 vCPUs (AMD EPYC).", "r²SCAN single point in our DFT code (89 atoms): 172 s on 16 vCPUs (AMD EPYC)."]}